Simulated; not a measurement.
{"formula": "RbTlPbO3", "space_group": "P2_1/m", "property": "relaxed structure and formation energy", "method": {"name": "r²SCAN", "program": "dft", "known_error": "On oxides and halides in our tests, it missed measured formation enthalpies by 0.07 eV per atom and volumes by 1% on average. Its competing phases and elements may have used any of our builds. Put on one zero, their energies agreed within 0.13 meV per atom in nine of ten, but about one magnetic run in fifty ended in another state."}, "notes": ["A learned potential took the relaxation's first steps, and DFT finished it. No distortion of lower symmetry was looked for, except any that an order of spins or orbitals brings, so the crystal may be unstable against one.", "The values with spin–orbit coupling rest on a further run, with no atom moved. All the others leave it out. In our tests on four compounds of Pb, formation energies lay 0.12 eV per atom below measured enthalpies on average without the coupling, and 0.03 below with it.", "The hull is built from a list of measured and predicted phases of these elements, in the same method. Most of those were relaxed by a learned potential and then loosely by DFT, which in a few left the potential's cell as it was.", "Without spin–orbit coupling, which lowers free atoms of Tl, Pb, Bi and Po, the cohesive energy is too high.", "A label such as O1 counts that element's sites, in the structure's order.", "The formation energy is relative to bcc Rb, hcp Tl, fcc Pb and O₂ molecules.", "Our list of phases has no other structure of this formula, so none was compared.", "The gap in r²SCAN is typically 20 to 30% too narrow, by our tests."], "values": {"formation_energy_eV_per_atom": -1.092, "energy_above_hull_meV_per_atom": 70, "cohesive_energy_eV_per_atom": 3.45, "band_gap_eV": 1.5, "gap_is_direct": false, "least_direct_gap_eV": 1.58, "density_g_per_cm3": 7.16, "volume_Å3_per_atom": 21.06, "magnetic_order": "none", "formation_energy_with_spin_orbit_eV_per_atom": -1.042, "band_gap_with_spin_orbit_eV": 1.48, "least_direct_gap_with_spin_orbit_eV": 1.57, "dimensions_of_bonding": 3, "is_polar": false, "nearest_neighbours_Å": {"Tl–O": 2.23, "Pb–O": 2.24, "Rb–O": 2.87}, "neighbours": {"Rb": "7 O (6 at 2.87 to 2.97 and 1 at 3.58 Å) and 2 Rb at 3.41 Å", "Tl": "5 O (2 at 2.23, 1 at 2.27 and 2 at 2.30 Å) [distorted TlO₅ square pyramid]", "Pb": "4 O (1 at 2.24, 2 at 2.28 and 1 at 2.73 Å) [PbO₄, all to one side, with angles of 78, 80, 97 and 125°]", "O1": "2 Tl at 2.23 Å (100° apart), 1 Pb at 2.73 Å and 3 Rb (2 at 2.90 and 1 at 3.58 Å)", "O2": "3 Tl (1 at 2.27 and 2 at 2.30 Å) and 2 Rb at 2.87 Å", "O3": "3 Pb (1 at 2.24 and 2 at 2.28 Å) and 2 Rb at 2.97 Å"}, "shortest_distances_of_other_pairs_Å": {"Tl–Tl": 3.34, "Pb–Pb": 3.41, "Rb–Tl": 3.75, "Tl–Pb": 3.77, "Rb–Pb": 3.8}, "lowest_mixture_of_other_formulas": [{"formula": "RbTlO2", "space_group": "R-3m", "share_of_atoms": 0.667, "formation_energy_eV_per_atom": -1.12, "structure_is_from": "the Materials Project"}, {"formula": "PbO", "space_group": "P4/nmm", "share_of_atoms": 0.333, "formation_energy_eV_per_atom": -1.248, "structure_is_from": "the Materials Project"}], "energy_above_that_mixture_meV_per_atom": 70}, "structure": {"cell": {"a": 7.394, "b": 3.408, "c": 10.07, "beta": 95.2}, "sites": [["Rb", "2e", 0.1391, 0.25, 0.1869], ["Tl", "2e", 0.633, 0.25, 0.1136], ["Pb", "2e", 0.1966, 0.25, 0.5655], ["O", "2e", 0.1792, 0.25, 0.8352], ["O", "2e", 0.5755, 0.25, 0.8887], ["O", "2e", 0.8952, 0.25, 0.5753]], "relaxed_in": "r²SCAN", "before_relaxation": {"source": "a calculated one from the Alexandria database", "space_group": "P2_1/m", "cell": {"a": 7.391, "b": 3.461, "c": 10.504, "beta": 95.87}, "sites": [["Rb", "2e", 0.1411, 0.25, 0.1973], ["Tl", "2e", 0.6306, 0.25, 0.1132], ["Pb", "2e", 0.1975, 0.25, 0.5675], ["O", "2e", 0.1831, 0.25, 0.8237], ["O", "2e", 0.5843, 0.25, 0.8947], ["O", "2e", 0.8904, 0.25, 0.5719]]}}, "notes_on_the_results": {"notes": ["Through its 5 O, Tl shares edges with 4 Tl, and corners with 2 Pb. Through its 4 O, Pb shares edges with 2 Pb, and corners with 2 Tl and 2 Pb (Pb–O–Pb 97°). That count leaves out Rb.", "No moments survive from a start with parallel spins.", "The band gap is indirect, from the zone-boundary point k = (0.5, 0, −0.5) to the zone-boundary point k = (0, 0, 0.5). The least direct gap lies at the zone-boundary point k = (0, 0, 0.5). Here k is in the reciprocal axes of the conventional cell."]}, "run_times": {"relaxation_and_ground_state": ["The learned potential PET-MAD, first guess at the structure, which DFT may not use (12 atoms): 14 s on 4 vCPUs (AMD EPYC).", "r²SCAN single point, 3 runs (12 atoms): from 7 s (24 k-points) to 21 s (144 k-points) on 4 vCPUs (Intel Xeon), summing to 45 s.", "r²SCAN relaxation (12 atoms, 40 k-points, 6 steps): 29 s on 4 vCPUs (Intel Xeon).", "r²SCAN single point with band energies (12 atoms, 36 k-points, bands at 82 k-points): 11 s on 16 vCPUs (Intel Xeon).", "r²SCAN single point with band energies (12 atoms, 36 k-points, bands at 31 k-points): 12 s on 4 vCPUs (Intel Xeon).", "r²SCAN+SOC single point with band energies (12 atoms, 24 k-points, bands at 13 k-points): 9 s on 16 vCPUs (Intel Xeon).", "Together these used 12 vCPU-minutes."]}}